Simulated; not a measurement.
{"material": "amorphous La₅₃Al₃₁Ti₁₆ oxide", "nominal_atomic_percent": {"Al": 12.02, "La": 20.54, "O": 61.24, "Ti": 6.2}, "how_its_cells_were_made": "The learned potential PET-MAD-S 1.6 cooled 6 melts of about 98 atoms (starting temperature 3500 to 4100 K) at 77 to 90 K/ps, with its pressure corrected to DFT's, to 45% of their starting temperature, and then to 300 K in a few ps. VASP, in r²SCAN+rVV10 without spin, then relaxed each glass's atoms and volume at 0 K. Springs kept the hot anions from pairing. So fast a quench leaves more disorder than a real glass has, and the composition may really crystallise or unmix.", "cell": "Number 4 of 6. One cell's values scatter about the glass's.", "atoms_in_the_cell": {"Al": 11, "La": 21, "O": 60, "Ti": 6}, "structure": {"method": "A learned potential's quench, last relaxed in r²SCAN+rVV10 by our DFT code.", "cubic_cell_side_angstrom": 11.231, "positions_angstrom": {"Al": [[8.86, 4.69, 7.86], [5.91, 3.86, 7.82], [4.05, 1.19, 6.86], [3.71, 9.9, 8.43], [0.25, 6.84, 3.15], [10.83, 9.82, 8.38], [8.02, 7.2, 9.7], [7.0, 5.16, 5.02], [3.93, 2.62, 1.11], [5.89, 9.79, 6.35], [8.66, 10.91, 5.01]], "La": [[9.03, 7.82, 6.21], [1.68, 7.04, 6.15], [3.28, 9.2, 0.82], [0.73, 1.6, 2.12], [2.97, 4.16, 9.68], [6.97, 3.04, 2.35], [5.43, 5.71, 0.28], [10.7, 9.33, 0.61], [5.03, 7.42, 3.79], [1.16, 7.22, 9.48], [6.93, 10.5, 1.84], [6.91, 1.95, 5.72], [3.64, 4.09, 4.37], [0.9, 1.47, 6.03], [5.59, 1.17, 10.3], [5.1, 7.12, 8.21], [4.0, 0.49, 3.61], [1.63, 0.57, 9.88], [9.3, 1.45, 8.27], [10.22, 4.28, 4.62], [9.89, 5.15, 11.1]], "O": [[1.04, 5.19, 10.93], [0.09, 0.18, 7.84], [4.97, 2.32, 7.84], [3.69, 10.42, 10.1], [9.81, 3.09, 1.57], [8.24, 8.55, 1.93], [0.62, 8.53, 2.96], [1.44, 5.64, 2.68], [4.95, 0.94, 1.43], [3.38, 6.55, 10.31], [7.59, 9.9, 5.99], [10.57, 5.47, 8.43], [4.87, 9.6, 2.71], [1.7, 10.82, 1.08], [10.95, 6.69, 4.83], [5.74, 4.59, 6.21], [3.82, 6.97, 1.71], [6.75, 10.27, 10.62], [9.23, 10.24, 9.04], [5.37, 8.19, 5.93], [2.0, 5.55, 7.97], [7.61, 0.38, 3.77], [7.68, 1.31, 0.66], [5.18, 4.85, 9.03], [0.05, 2.37, 4.11], [9.31, 3.04, 10.09], [8.16, 5.5, 9.31], [7.13, 0.52, 8.42], [10.11, 3.47, 7.0], [9.09, 1.07, 5.97], [1.52, 11.16, 4.2], [11.03, 8.37, 7.43], [5.46, 9.7, 8.1], [7.73, 8.17, 8.23], [9.52, 7.51, 10.63], [3.0, 8.36, 7.99], [5.67, 5.12, 3.61], [7.66, 6.73, 4.15], [8.35, 5.57, 6.35], [3.31, 4.41, 0.92], [7.93, 3.73, 4.42], [6.34, 7.38, 10.26], [10.42, 10.92, 2.48], [3.22, 2.05, 10.79], [5.54, 3.28, 0.5], [1.26, 2.81, 8.44], [0.62, 9.57, 9.8], [5.12, 0.1, 5.88], [3.3, 6.38, 4.87], [2.93, 2.39, 2.58], [10.71, 0.8, 11.12], [10.05, 9.82, 4.98], [7.63, 5.55, 1.35], [1.34, 7.7, 0.6], [5.43, 2.35, 3.96], [10.07, 6.29, 2.27], [1.09, 4.37, 5.85], [3.0, 0.13, 7.73], [7.58, 3.32, 7.8], [3.14, 2.02, 5.63]], "Ti": [[0.54, 4.28, 7.61], [9.35, 1.94, 0.27], [8.33, 6.84, 2.43], [2.27, 5.99, 1.07], [0.12, 10.08, 3.74], [7.36, 10.01, 8.97]]}}, "density": {"method": "The volume that VASP's r²SCAN+rVV10 gave after the learned potential's quench.", "known_error": "It was 4% from the measured density (root mean square) in 45 oxide glasses and dense films.", "g_per_cm3": 5.23}, "thermal_conductivity": {"method": "Calculated by the harmonic theory of Allen and Feldman, in r²SCAN+rVV10 without spin, by our plane-wave PAW DFT code. That relaxed the cell's atoms again at its volume, to 0.003 eV/Å, and found its force constants by perturbation theory, at 500 eV and Γ. They were interpolated to 4×4×4 wavevectors, with the long-ranged forces of the Born charges. A mode's diffusivity sums its couplings to the others by the heat flux, and we gave that sum's delta function a Gaussian's standard deviation of 1 meV, which is four spacings of the lower half of the modes. The modes have Bose–Einstein statistics, and the structure is frozen at every temperature. Anharmonicity, the long free paths of sound waves, any electrons' heat and a film's interfaces are left out.", "known_error": "It usually reads low, and it failed its check on films. For about 55 bulk oxide glasses at room temperature, it gave a median 0.8 of the measured value, and 0.65 to 1.1 for eight in ten. About a quarter of those were measured as diffusivities, which we multiplied by our own heat capacities. For 19 oxide and nitride films the median was 0.8 too, but that range was 0.5 to 1.6, and it predicted the changes between one laboratory's films no better than assuming none. In–Zn and In–Ga–Zn oxides read 0.45 to 0.75, and no oxide of Hf or Zr could be checked. Other temperatures are nearly unchecked, and the cold values can be much lower still, as Si₃N₄'s was at 100 K.", "at_300_k_w_per_m_k": 0.759, "along_x_y_and_z_at_300_k_w_per_m_k": [0.76, 0.794, 0.724], "by_temperature_w_per_m_k": {"100 K": 0.396, "150 K": 0.539, "200 K": 0.64, "250 K": 0.71, "300 K": 0.759, "400 K": 0.82, "500 K": 0.854, "600 K": 0.874}}, "dielectric_response": {"method": "Perturbation theory in r²SCAN+rVV10 by our DFT code, on a shifted 2×2×2 mesh, with the ions' part from the harmonic modes at Γ. One soft mode can dominate that part in a cell.", "known_error": "These weren't themselves checked against measurements. In 356 oxide cells both constants were a median 2% above those of a method in VASP, whose static constant erred by about 25% against measured oxides. That one was 1.6 to 1.8 times too high for five of nine films with much La or Zr, and only 0.4 to 0.6 of the four highest measured constants, those of Nb₂O₅, SrTa₂O₆, LaLuO₃ and a bismuth borate.", "electronic_dielectric_constant": 3.92, "static_dielectric_constant": 21.8, "mean_born_charges_e": {"Al": 2.8, "La": 4.07, "O": -2.33, "Ti": 3.91}}, "run_times": ["r²SCAN+rVV10 relaxation, perturbation theory with a field and Allen–Feldman sums in our DFT code (98 atoms): 527 s on 16 vCPUs (AMD EPYC)."]}